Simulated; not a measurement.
{"step": "HCN* → CN* + H*", "face": "Al₃Sc(111)", "about": "Part of a network of reactions for the thermal atomic layer deposition of Al3Sc on itself. The slab was cut from the crystal at rev-vdW-DF2's lattice (a = 4.094 Å), and is 7.3 Å thick, with its lowest 50% of atoms held and Al and Sc outermost. In rev-vdW-DF2 it had the lowest surface energy of 9 endings of 5 low-index faces that aren't polar, each in its smallest cell, at chemical potentials midway between those of the film's equilibria with its two neighbouring solids. In rev-vdW-DF2's tests of this slab with Cl, CO and an adatom, a finer k-mesh than the energies' moved an energy of adsorption by up to 0.03 eV (2.3%), a wider cell (where the site was the same) by 0.04 eV (2.8%), and more held layers by 0.11 eV (7.6%), where the percentages are of those energies' mean size.", "method": "Plane-wave PAW DFT in our DFT code. rev-vdW-DF2 made the structures and vibrations, from starts that learned potentials proposed, and r²SCAN+rVV10, optB88-vdW and RPBE are single points on those structures. optB88-vdW is close kin to rev-vdW-DF2, so their agreement shows little, and RPBE has no dispersion, so it binds large fragments too weakly. A star marks what is adsorbed. Each fragment is alone in its cell on a clean face, where a film that grows is crowded and rough. Energies are electronic, with no zero-point energy unless they say so. The slab is Al48Sc16, with its lowest 32 atoms held, in a cell of 1.16 nm² by 22.5 Å, with a dipole correction. Its k-mesh is 2×2 shifted for structures and 3×3 shifted for energies, which are extrapolated from a Gaussian smearing of 0.2 eV. Each energy had a search for lower electronic states. rev-vdW-DF2's also tested for a magnet, and the other methods have spin only where it found one. Wavenumbers are with the slab held still, so by the reduced mass the stretch of a bond to one of its atoms is too low, by up to about half where that atom is much the lighter. Reactants and products are each at their lowest found, and apart, from runs that aren't among those timed here. Free molecules and solids were relaxed in rev-vdW-DF2 too, in cells and meshes of their own, and each method has one cutoff for them and the slab. Atoms count as bonded within 1.22 times the sum of their covalent radii plus 0.1 Å, and hollows of different stacking aren't told apart.", "search": "The learned potential PET-MAD began 18 scans and 40 guesses with the bonds half made, and refined the lowest, which it also tried at 24 other places. Another learned potential climbed from 32 copies of the lowest tops. DFT tried 3 of the lowest paths, and a lower one may exist. Moves between sites and conformers are taken to be faster than the step. One calculator jumped between all these structures, which is the likely cause of any warning on its trajectory's energy.", "known_errors": ["Against 15 barriers of small molecules on Ru, Rh, Ir and NiAl, derived from measurements (three are those of functionals that match molecular beams, one of them RPBE), the mean absolute error was 0.41 eV (46% of the mean size) in rev-vdW-DF2, 0.50 (55%) in r²SCAN+rVV10, 0.35 (39%) in optB88-vdW and 0.16 (18%) in RPBE. On average rev-vdW-DF2 put the 7 from the gas 0.56 eV (77%) too low, the 5 splittings on the surface 0.29 eV (31%) too low and the 3 recombinations 0.28 eV (22%) too high. In rev-vdW-DF2, 29 differences between them of over 0.2 eV (0.87 on average) were 58% off, and 86% had the right sign. So rev-vdW-DF2 missed our pass mark (0.2 eV and 25%, with differences under 50% off and 85% right in sign). RPBE met it. Trends between faces are barely tested. No measured case had a halogen, a precursor or a large ligand, or was on Mo or a silicide.", "A random 162 steps were searched again on PET-MAD alone, about three times as hard and from another seed. In rev-vdW-DF2 its top was over 0.1 eV lower (about 14% of a typical barrier) in 24, and that much higher in 11. Only 10 of the lower ones were converged saddles that lead to the products, and those were at most 0.5 eV lower.", "As a test of the program alone, VASP made r²SCAN+rVV10 single points on the same structures for 1099 steps of smaller fragments without spin. Its barriers differed from our DFT code's by a mean 0.004 eV (0.6% of their mean size), and by at most 0.03."], "outcome": "The top is a saddle that was converged on DFT's forces, with a negative curvature along its mode. DFT relaxations from its two sides gave the structures before and after it. Those could stop at 0.05 eV/Å, so either may be a shelf and no true minimum.", "top_above_the_reactants_eV": {"rev-vdW-DF2": 1.07, "r²SCAN+rVV10": 1.21, "optB88-vdW": 1.11, "RPBE": 1.01, "range": "0.20 eV, 18% of their mean size (0.14 eV without RPBE)"}, "top_above_the_free_molecule_eV": {"rev-vdW-DF2": -0.67, "r²SCAN+rVV10": -0.73, "optB88-vdW": -0.69, "RPBE": 0.12, "range": "0.85 eV, 154% of their mean size (0.06 eV without RPBE)", "signs": "differ, but only by RPBE's"}, "reaction_energy_eV": {"rev-vdW-DF2": -0.07, "r²SCAN+rVV10": -0.06, "optB88-vdW": -0.09, "RPBE": 0.12, "range": "0.21 eV, of values near zero (0.03 eV without RPBE)", "signs": "differ, but only by RPBE's"}, "rates": {"about": "By transition-state theory, at kT/h over the highest in free energy of the top and the two sides, with no tunnelling, diffusion or count of equivalent paths. Where two fragments meet, a constant is per site, and is to be multiplied by both coverages. The adsorbate's atoms vibrate harmonically on a rigid slab, with imaginary modes and those under 50 cm⁻¹ raised to that, which understates the entropy of what is loosely bound.", "°C": [200, 300, 400], "forward": {"rev-vdW-DF2_zero_point_change_to_the_top_eV": -0.14, "rev-vdW-DF2_prefactor_over_the_top_at_300_°C_per_s": "1.3e+13", "log10_rate_constant_per_s": {"rev-vdW-DF2": [3.1, 4.9, 6.2], "r²SCAN+rVV10": [1.6, 3.7, 5.1], "optB88-vdW": [2.7, 4.6, 5.9], "RPBE": [3.7, 5.4, 6.6], "range": [2.1, 1.7, 1.5], "range_without_RPBE": [1.5, 1.2, 1.1]}}, "backward": {"rev-vdW-DF2_zero_point_change_to_the_top_eV": -0.03, "rev-vdW-DF2_prefactor_over_the_top_at_300_°C_per_s": "1.6e+13", "log10_rate_constant_per_s": {"rev-vdW-DF2": [1.3, 3.4, 4.9], "r²SCAN+rVV10": [-0.1, 2.3, 4.0], "optB88-vdW": [0.7, 2.9, 4.5], "RPBE": [4.0, 5.7, 6.8], "range": [4.1, 3.4, 2.8], "range_without_RPBE": [1.4, 1.1, 0.9]}}, "from_the_gas": {"about": "Of an ideal gas that is trapped at every collision, and then either leaves or takes this step, on 15 sites a nm².", "collisions_per_site_and_s_at_10_Pa": [16000.0, 14000.0, 13000.0], "log10_chance_per_collision": {"rev-vdW-DF2": [0.0, 0.0, 0.0], "r²SCAN+rVV10": [0.0, 0.0, 0.0], "optB88-vdW": [0.0, 0.0, 0.0], "RPBE": [-4.0, -3.9, -3.8], "range": [4.0, 3.9, 3.8], "range_without_RPBE": [0.0, 0.0, 0.0]}}}, "in_rev-vdW-DF2": {"apart": {"HCN*": "C to 2 Al and 1 Sc; N to 2 Al and 1 Sc", "CN*": "C to 2 Al and 2 Sc; N to 2 Al and 2 Sc", "H*": "H to 2 Al and 1 Sc"}, "along_the_path": {"before": {"eV_against_the_top_on_the_structures_mesh": -0.88, "parting_C1–H2_Å": 1.11, "bonded": "C to 1 Al and 1 Sc; N to 1 Al and 1 Sc"}, "top": {"eV_against_the_top_on_the_structures_mesh": 0.0, "parting_C1–H2_Å": 1.49, "bonded": "C to 1 Al and 1 Sc; H to 1 Al and 1 Sc; N to 1 Al and 1 Sc"}, "after": {"eV_against_the_top_on_the_structures_mesh": -0.52, "parting_C1–H2_Å": 2.99, "bonded": "C to 2 Al and 1 Sc; H to 2 Al and 1 Sc; N to 1 Al and 1 Sc"}}, "at_the_top": {"bonds_to_the_slab_Å": {"C1–Al(s)": [2.0], "C1–Sc(s)": [2.32], "H2–Al(s)": [2.01], "H2–Sc(s)": [2.03], "N3–Al(s)": [1.95], "N3–Sc(s)": [2.28]}, "own_bonds_Å": {"C1–N3": 1.26}, "bader_charge_e": -1.91, "bader_charges_e": {"C1": 0.03, "H2": -0.38, "N3": -1.56}, "work_function_eV": {"clean": 4.43, "with_it": 4.52}, "d_band_centre_of_the_bonded_atoms_when_clean_eV": 1.95, "largest_move_of_a_slab_atom_Å": 0.28, "wavenumbers_cm-1": "883i 199 296 353 388 456 875 1132 1520", "structure_Å": "C1 0.00 0.00 1.30; H2 0.62 1.35 1.16; N3 0.78 -0.98 1.40; Sc(s) 1.77 0.34 -0.17; Al(s) -1.43 0.36 -0.05; Al(s) 0.37 2.91 -0.07; Al(s) 0.32 -2.38 0.13"}}, "notes": ["No barrier was sought between the gas and its adsorbed state."], "notes_on_the_results": {"doubts": ["CN* moves an atom of the slab by 0.82 Å, so it doesn't simply lie on the face as that was cut."]}, "run_times": ["a search for a fragment's poses with the learned potential PET-MAD (67 atoms): 186 s on 16 vCPUs (Intel Xeon).", "a search for a step's saddles with the learned potential PET-MAD (67 atoms): 572 s on 16 vCPUs (AMD EPYC).", "rev-vdW-DF2 search for a saddle and its ends in our DFT code, with the learned potential PET-MAD choosing the steps (67 atoms): 528 s on 16 vCPUs (AMD EPYC).", "rev-vdW-DF2 relaxation of a slab in our DFT code (64 atoms): 17 s on 16 vCPUs (AMD EPYC).", "rev-vdW-DF2 single point on a slab in our DFT code, with a search for lower electronic states, 3 runs (64 to 67 atoms): 12 to 119 s each on 16 vCPUs (AMD EPYC).", "r²SCAN+rVV10 single point on a slab in our DFT code, with a search for lower electronic states, 2 runs (64 to 67 atoms): 69 to 229 s each on 16 vCPUs (AMD EPYC, Intel Xeon).", "optB88-vdW single point on a slab in our DFT code, with a search for lower electronic states, 2 runs (64 to 67 atoms): 20 to 29 s each on 16 vCPUs (AMD EPYC).", "RPBE single point on a slab in our DFT code, with a search for lower electronic states, 2 runs (64 to 67 atoms): 14 to 25 s each on 16 vCPUs (AMD EPYC).", "searches for saddles and their ends with a learned potential, and not DFT (67 atoms): 16 s on one shared H100.", "rev-vdW-DF2 force constants of an adsorbate by finite differences in our DFT code (67 atoms): 145 s on 16 vCPUs (AMD EPYC)."]}